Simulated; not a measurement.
{"formula": "Mg3In4Bi5", "space_group": "C2/m", "property": "Bader charges", "method": {"name": "r²SCAN+rVV10, with Bader's analysis of the density", "program": "our DFT code", "known_error": "In our tests on over 100 crystals, our DFT code's and VASP's mean charges of an element differed by 0.01 e in the median, and by about 0.3 e at most, in perchlorates, where our DFT code's match a calculation with all the electrons."}, "notes": ["Sites are numbered by element in the order of the structure's list, and are given only where an element's atoms differ by 0.05 e or more.", "A Bader charge is not an oxidation state: in a salt it's usually smaller, and in an alloy it also counts how the atoms share the space.", "Our own script averages the atoms' charges, and gives any maximum of the density on a bond between two like atoms of a non-metal or metalloid to those atoms.", "Electrons between the atoms, as in an electride, count as an atom's unless the density has a maximum there.", "The values leave out spin–orbit coupling."], "values": {"mean_charges_e": {"Mg": 1.46, "In": 0.11, "Bi": -0.96}, "charges_of_unlike_sites_e": {"Mg1": 1.51, "Mg2": 1.44, "In1": 0.15, "In2": 0.06, "Bi1": -0.93, "Bi2": -0.71, "Bi3": -1.23}, "mean_basin_volumes_Å3": {"Mg": 8.4, "In": 28.6, "Bi": 40.6}}, "structure": {"cell": {"a": 17.728, "b": 5.547, "c": 7.424, "beta": 110}, "sites": [["Mg", "2a", 0, 0, 0], ["Mg", "4i", 0.2357, 0, 0.6246], ["In", "4i", 0.3388, 0, 0.0683], ["In", "4i", 0.4011, 0, 0.5432], ["Bi", "2b", 0, 0.5, 0], ["Bi", "4i", 0.0764, 0, 0.68], ["Bi", "4i", 0.1923, 0, 0.2004]], "relaxed_in": "r²SCAN+rVV10", "starting_structure": "a calculated one from the Alexandria database"}, "ground_state": {"method": "r²SCAN+rVV10", "program": "our DFT code", "energy_above_hull_meV_per_atom": 113, "magnetic_order": "none"}, "notes_on_the_results": {"notes": ["The remaining notes are on the crystal's structure and ground state.", "The crystal's relaxation began in space group P-1 with 12 atoms in the primitive cell, and ended within 0.03 Å of the higher symmetry of space group C2/m."]}, "run_times": {"this_property": ["Our DFT code, r²SCAN+rVV10 single point with Bader charges (12 atoms, 280 k-points): 39 s on 16 vCPUs (Intel Xeon)."]}}